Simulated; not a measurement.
{"formula": "SrCuScSe3", "space_group": "Cmcm", "property": "spin–orbit splittings at the band edges", "method": {"name": "r²SCAN with spin–orbit coupling", "program": "dft", "known_error": "In our tests on 11 semiconductors with no atom heavier than tellurium, r²SCAN's split-off energies were typically 5% under the measured ones (in Carrier and Wei, arXiv:cond-mat/0403409), while its gaps are usually too narrow, and its spin splittings have had only one test against measurement (Sakano et al., arXiv:1205.3005)."}, "notes": ["The bands, and so the gap, were made self-consistent with spin–orbit coupling, with no atom moved.", "The crystal has an inversion, which with time reversal keeps every level twofold, so no band's spins are split.", "Coordinates of k are in the reciprocal axes of the conventional cell.", "The remaining notes are on the crystal's structure and ground state.", "r²SCAN puts Cu's and Ag's filled d levels too high, so such a compound's gap is typically 0.6 to 1.1 eV too narrow, and can close."], "caution": "Some of these results are doubtful; see the notes after them.", "values": {"r²SCAN_gap_without_the_coupling_eV": 0.94, "r²SCAN_gap_with_the_coupling_eV": 0.89, "valence_top_at": "Γ", "conduction_bottom_at": "zone-boundary point k = (0, 1, 0)", "valence_spin_splitting_meV": 0, "valence_spin_splitting_coefficient_α_eV_Å": 0, "conduction_spin_splitting_meV": 0, "conduction_spin_splitting_coefficient_α_eV_Å": 0}, "structure": {"cell": {"a": 3.987, "b": 13.435, "c": 10.186}, "sites": [["Sr", "4c", 0, 0.2484, 0.25], ["Cu", "4c", 0, 0.5296, 0.25], ["Sc", "4a", 0, 0, 0], ["Se", "4c", 0, 0.9249, 0.25], ["Se", "8f", 0, 0.3659, 0.5572]], "relaxed_in": "r²SCAN", "starting_structure": "a calculated one from the Open Quantum Materials Database"}, "ground_state": {"method": "r²SCAN", "program": "dft", "energy_above_hull_meV_per_atom": 0, "magnetic_order": "none"}, "notes_on_the_results": {"notes": ["Without the coupling, the valence edge at Γ has three levels within 300 meV. With it, the second pair of levels there lies 136 meV lower than the first, and the third 396 meV lower. The closest fit to one threefold level has a split-off energy of 224 meV. That doesn't count as a value, since levels so far apart may be unrelated, and fit by chance.", "Without the coupling, the conduction edge isn't a threefold level that lies clear of the other bands, so it gets no split-off energy.", "The remaining notes are on the crystal's structure and ground state.", "The crystal's relaxation began in space group Pnma with 24 atoms in the primitive cell, and ended within 0.03 Å of the higher symmetry of space group Cmcm."]}, "run_times": {"this_property": ["r²SCAN+SOC single point with band energies (12 atoms, 81 k-points, with a search for the band edges over many further k-points): 17 s on 16 vCPUs (AMD EPYC)."]}}